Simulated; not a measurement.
{"material": "amorphous Zn₅₅Ga₂₈Zr₁₇ oxide", "family": "amorphous oxide semiconductors", "design": {"base": "Zn", "second": "Ga", "second_percent": 28, "third": "Zr", "third_percent": 17, "fourth": null, "fourth_percent": 0}, "nominal_atomic_percent": {"Ga": 12.12, "O": 56.71, "Zn": 23.81, "Zr": 7.36}, "method": "One cell of this glass, which learned potentials quenched from the melt and DFT then relaxed. One cell's values scatter about the glass's. Springs kept the hot anions from pairing. So fast a quench leaves more disorder than a real glass has, and the composition may really crystallise or unmix. VASP then calculated the cells in r²SCAN+rVV10 at one k-point, without spin. A cell counts as relaxed if no force is over 0.15 eV/Å. A learned potential proposes how the ions follow a strain or a field, and directions in which it slides are pinned. That can leave one cell's modulus a fifth too high. The moduli are Voigt's averages, an upper bound. Neighbours are counted within 1.32 times the cation's usual distance to its three nearest anions, and their means are over the cations. The mean bond length averages each kind of bond's median. The formation energy is from the elements' crystals and molecules, whose runs had their own cutoff and k-meshes, with no correction. The electrons' responses are plain r²SCAN's. ε∞ is from our DFT code, by perturbation theory on a 3×3×3 mesh, with the cells as VASP had relaxed them. The ions' part of κ is VASP's, with Born charges from a finite field at one k-point. The spectrum is VASP's, of independent electrons on a 3×3×3 mesh, with the empty bands raised by HSE06's shift. Tauc's line is fitted where α is 30,000 to 200,000 per cm, and no gap is given where it ends well below the cells' lowest transitions. The index is at 633 nm, from our DFT code's ε∞, with that spectrum's dispersion.", "check_against_measurements": {"summary": "Against measurements on dense films and bulk glasses of oxides and oxynitrides, this method's mean error, and its root-mean-square error in a change, were: density 1% low and 5% (45 cases); Young's modulus 18% low and 21% (29 cases); index 1% high and 3% (34 cases); dielectric constant κ 3% low and 37% (76 cases); Tauc gap 13% low and 23% (31 cases, and 1 with no value). Over amorphous materials of all sorts, they were 1% high and 2% for 50 bond lengths, and 1% high and 13% for 53 coordination numbers. No formation energy or thermal conductivity was compared. Those cases had ε∞ from VASP's finite field at one k-point, so the index and κ with our DFT code's ε∞ haven't been compared with measurements.", "properties": {"density": {"bar": "met", "least_change_taken_as_resolved": "12%"}, "Young's modulus": {"bar": "missed, with an error in a change of 21% (23% among films), against a bar of 11% and 64% for predicting no change", "least_change_taken_as_resolved": "26%"}, "refractive index": {"bar": "missed, with an error in a change of 4.1% among films, against a bar of 3.5% and 19% for predicting no change", "least_change_taken_as_resolved": "7%"}, "dielectric constant κ": {"bar": "missed, with an error in a change of 37% (45% among films), against a bar of 15% and 90% for predicting no change", "least_change_taken_as_resolved": "57%"}, "mean bond length": {"bar": "missed, with an error in a change of 2.7% among films, against a bar of 2% and 22% for predicting no change", "least_change_taken_as_resolved": "4%"}, "mean coordination number": {"bar": "missed, with an error in a change of 13% (15% among films), against a bar of 10% and 69% for predicting no change", "least_change_taken_as_resolved": "17%"}}}, "atoms_in_the_cell": {"Ga": 12, "O": 56, "Zn": 24, "Zr": 7}, "density_g_per_cm3": 5.557, "youngs_modulus_gpa": 105.719, "mean_coordination": 4.651, "mean_bond_length_angstrom": 1.986, "formation_energy_ev_per_atom": -2.144, "static_dielectric_constant": 13.66, "refractive_index": 2.053, "bulk_modulus_gpa": 96.325, "shear_modulus_gpa": 40.134, "electronic_dielectric_constant": 4.071, "hse06_gap_between_levels_at_gamma_ev": 3.584, "failures": [], "structure_from_the_learned_potential": {"cubic_cell_side_angstrom": 10.633, "positions_angstrom": {"Ga": [[1.479, 6.291, 4.478], [9.63, 7.58, 1.776], [7.373, 4.31, 9.964], [6.851, 7.186, 0.528], [3.004, 3.961, 3.28], [5.398, 2.194, 0.165], [4.148, 6.617, 5.334], [0.792, 1.167, 10.343], [5.358, 9.493, 6.765], [4.776, 4.158, 7.744], [5.981, 6.724, 8.06], [7.66, 2.642, 2.285]], "O": [[9.096, 6.694, 7.706], [6.419, 3.561, 3.282], [2.807, 7.07, 3.442], [6.879, 1.377, 0.954], [5.079, 1.702, 9.017], [0.013, 4.824, 9.944], [9.237, 9.789, 8.195], [4.829, 9.616, 0.961], [2.299, 6.847, 6.048], [5.559, 7.044, 4.173], [5.814, 3.998, 0.255], [4.131, 8.532, 5.798], [2.931, 4.692, 1.587], [3.395, 2.299, 4.03], [4.572, 5.96, 7.066], [3.237, 0.304, 6.173], [10.3, 1.761, 8.819], [9.347, 3.726, 3.043], [6.58, 8.199, 7.25], [9.713, 0.442, 0.39], [10.246, 9.01, 2.722], [7.746, 2.806, 8.75], [8.079, 5.943, 10.579], [5.53, 7.226, 9.763], [8.97, 1.262, 5.979], [6.27, 0.346, 6.305], [3.86, 2.017, 1.08], [5.454, 6.641, 1.635], [3.093, 10.008, 3.173], [4.158, 9.713, 8.255], [7.786, 8.756, 0.729], [8.225, 6.789, 2.792], [8.416, 9.009, 5.19], [3.631, 4.758, 9.261], [10.372, 6.706, 4.859], [6.031, 3.291, 6.498], [0.515, 1.217, 3.485], [1.581, 10.528, 8.111], [0.197, 6.063, 2.011], [6.115, 9.473, 3.268], [2.085, 7.79, 8.599], [6.62, 5.023, 8.32], [3.06, 7.772, 0.752], [4.212, 4.837, 4.42], [2.103, 2.254, 9.311], [8.515, 3.355, 0.671], [0.864, 2.647, 0.945], [9.145, 4.229, 5.681], [0.864, 9.711, 5.71], [1.823, 10.398, 0.237], [1.448, 4.41, 4.266], [1.115, 4.737, 7.329], [3.512, 2.962, 7.028], [8.407, 1.249, 3.354], [0.873, 1.954, 5.941], [10.304, 7.923, 0.009]], "Zn": [[9.094, 5.46, 3.932], [3.283, 0.24, 1.376], [1.523, 8.571, 10.339], [8.596, 1.715, 10.086], [5.177, 3.056, 4.796], [6.53, 1.686, 7.634], [4.238, 8.717, 9.963], [10.248, 8.699, 4.601], [2.479, 5.958, 8.11], [9.135, 9.422, 10.076], [0.603, 3.482, 8.667], [2.008, 3.583, 6.017], [9.947, 0.218, 2.309], [2.05, 6.477, 1.657], [4.504, 5.572, 0.196], [7.786, 4.027, 6.989], [6.65, 10.182, 1.546], [2.756, 3.352, 0.149], [5.832, 5.383, 3.117], [9.706, 6.459, 9.472], [7.243, 8.032, 3.982], [10.232, 5.684, 6.609], [8.5, 8.387, 7.05], [7.597, 0.159, 4.874]], "Zr": [[4.373, 8.409, 2.682], [2.419, 8.927, 6.935], [10.433, 0.453, 7.223], [10.337, 4.197, 1.186], [3.305, 1.166, 8.056], [9.9, 2.424, 4.63], [2.235, 0.664, 4.461]]}}, "structure_relaxed_by_dft": {"cubic_cell_side_angstrom": 10.56, "positions_angstrom": {"Ga": [[1.413, 6.279, 4.118], [9.655, 7.547, 1.777], [7.35, 4.279, 9.95], [6.865, 7.103, 0.721], [2.978, 3.907, 3.225], [5.363, 2.152, 0.171], [4.131, 6.478, 5.372], [0.812, 1.118, 10.273], [5.253, 9.433, 6.627], [4.716, 4.145, 7.715], [5.969, 6.717, 8.062], [7.626, 2.643, 2.266]], "O": [[8.937, 6.556, 7.63], [6.379, 3.505, 3.306], [2.795, 7.128, 3.126], [6.844, 1.33, 0.962], [5.064, 1.527, 8.985], [0.11, 4.83, 9.93], [9.116, 9.747, 8.177], [4.674, 9.327, 1.15], [2.272, 6.832, 5.705], [5.663, 6.903, 4.3], [5.801, 3.956, 0.345], [4.114, 8.504, 5.458], [2.897, 4.655, 1.552], [3.428, 2.285, 4.003], [4.454, 5.993, 7.152], [3.241, 0.254, 6.132], [10.225, 1.765, 8.76], [9.278, 3.767, 3.029], [6.492, 8.15, 7.126], [9.677, 0.418, 0.394], [10.246, 8.997, 2.695], [7.692, 2.796, 8.712], [8.09, 5.88, 0.047], [5.637, 7.195, 9.791], [8.868, 1.31, 5.961], [6.168, 0.387, 6.245], [3.833, 1.935, 1.108], [5.361, 6.642, 1.748], [3.066, 9.981, 3.247], [4.03, 9.416, 8.133], [7.705, 8.744, 0.808], [8.174, 6.774, 2.727], [8.406, 8.999, 5.218], [3.647, 4.605, 9.268], [10.286, 6.7, 4.793], [6.012, 3.331, 6.477], [0.515, 1.308, 3.456], [1.538, 10.412, 8.026], [0.35, 6.085, 2.104], [6.205, 9.537, 3.456], [1.468, 7.672, 8.125], [6.557, 5.002, 8.327], [2.853, 7.174, 10.326], [4.155, 4.804, 4.401], [2.099, 2.193, 9.242], [8.54, 3.31, 0.676], [0.889, 2.589, 0.965], [9.114, 4.277, 5.671], [0.84, 9.739, 5.602], [1.865, 10.226, 0.168], [1.407, 4.361, 4.187], [1.198, 4.786, 7.36], [3.503, 2.893, 6.973], [8.378, 1.277, 3.351], [0.873, 2.003, 5.938], [10.209, 7.864, 10.551]], "Zn": [[8.955, 5.45, 3.976], [3.229, 0.165, 1.421], [1.397, 8.57, 9.869], [8.552, 1.686, 10.026], [5.143, 2.976, 4.813], [6.524, 1.694, 7.575], [4.249, 8.589, 9.944], [10.185, 8.668, 4.559], [2.393, 5.981, 8.514], [8.992, 9.355, 10.044], [0.613, 3.465, 8.597], [2.021, 3.671, 6.003], [9.858, 0.269, 2.32], [2.15, 6.534, 1.381], [4.502, 5.575, 0.217], [7.754, 4.133, 6.976], [6.529, 10.099, 1.6], [2.777, 3.296, 0.139], [5.768, 5.296, 3.116], [9.634, 6.4, 9.381], [7.297, 7.946, 4.062], [10.335, 5.799, 6.566], [8.429, 8.317, 7.048], [7.477, 0.178, 4.797]], "Zr": [[4.451, 8.421, 3.083], [2.329, 8.798, 6.713], [10.316, 0.468, 7.178], [10.364, 4.181, 1.243], [3.282, 1.09, 8.003], [9.824, 2.484, 4.639], [2.186, 0.74, 4.465]]}}, "run_times": ["r²SCAN response to a field in our DFT code, 4 runs (97 to 102 atoms): 27 to 29 s each on one H100."]}